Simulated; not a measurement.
{"formula": "Fe2O3", "space_group": "R-3c", "property": "Bader charges", "method": {"name": "r²SCAN+U (U = 2.5 eV on Fe), with Bader's analysis of the density", "program": "our DFT code", "known_error": "In our tests on over 100 crystals, our DFT code's and VASP's mean charges of an element differed by 0.01 e in the median, and by about 0.3 e at most, in perchlorates, where our DFT code's match a calculation with all the electrons."}, "notes": ["A Bader charge is not an oxidation state: in a salt it's usually smaller, and in an alloy it also counts how the atoms share the space.", "Our own script averages the atoms' charges, and gives any maximum of the density on a bond between two like atoms of a non-metal or metalloid to those atoms.", "The remaining notes are on the crystal's structure and ground state.", "In our tests on oxides, the gap in r²SCAN with a U missed measured ones by 0.5 eV on average, and was about as often too wide as too narrow.", "r²SCAN+U can choose the wrong magnetic order, or give one to a crystal that really has none."], "values": {"mean_charges_e": {"Fe": 1.91, "O": -1.27}, "mean_basin_volumes_Å3": {"Fe": 7.7, "O": 11.8}}, "structure": {"cell": {"a": 5.048, "c": 13.784}, "sites": [["Fe", "12c", 0, 0, 0.145], ["O", "18e", 0.3055, 0, 0.25]], "relaxed_in": "r²SCAN+U (U = 2.5 eV on Fe)", "starting_structure": "a measured one from the Crystallography Open Database"}, "ground_state": {"method": "r²SCAN+U", "program": "our DFT code", "energy_above_hull_meV_per_atom": 0, "magnetic_order": "antiferromagnetic"}, "run_times": {"this_property": ["Our DFT code, r²SCAN+U single point with Bader charges (10 atoms, 432 k-points, spin-polarised): 22 s on 16 vCPUs (Intel Xeon)."]}}